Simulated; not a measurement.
{"formula": "La3RuAg", "space_group": "Pnma", "property": "plasma frequency and Fermi velocity", "method": {"name": "r²SCAN", "program": "The DFT code and BoltzTraP2 26.3.1", "known_error": "In our tests on 28 metals, its plasma frequencies missed the measured ones by 13% in the median and were mostly too high, most of all in the magnets Fe and FeSn, at 1.7 and 2.6 times the measured."}, "notes": ["BoltzTraP2 interpolated the bands from 1160 irreducible k-points. The sums over the Fermi surface are at 300 K, without spin–orbit coupling. The plasma frequency is Drude's, unscreened. All electrons are taken to have one mean free path λ, which isn't calculated. Correlations that make electrons heavier are left out."], "structure": {"cell": {"a": 8.893, "b": 4.469, "c": 14.938}, "sites": [["La", "4c", 0.0023, 0.25, 0.1108], ["La", "4c", 0.1502, 0.25, 0.5241], ["La", "4c", 0.3229, 0.25, 0.7987], ["Ru", "4c", 0.2006, 0.25, 0.9478], ["Ag", "4c", 0.3886, 0.25, 0.1777]], "relaxed_in": "r²SCAN", "starting_structure": "a calculated one from the Alexandria database"}, "values": {"plasma_frequency_eV": 2.15, "rms_fermi_velocity_1e5_m_per_s": 2.52, "resistivity_times_mean_free_path_1e-16_ohm_m2": 28.6, "lowest_plasma_frequency_eV": 1.83, "highest_plasma_frequency_eV": 2.59, "resistivity_times_mean_free_path_along_best_axis_1e-16_ohm_m2": 20.4, "resistivity_times_mean_free_path_along_worst_axis_1e-16_ohm_m2": 38.4}, "ground_state": {"method": "r²SCAN", "program": "dft", "energy_above_hull_meV_per_atom": 0, "magnetic_order": "none"}, "notes_on_the_results": {"notes": ["The plasma frequency is 2.59 eV along b, 1.94 along c and 1.83 along a, with a root mean square of 2.15. On their own k-mesh, these sums have 0.82 states per eV and atom at the Fermi level.", "The resistivity times λ is 20.4 × 10⁻¹⁶ Ω m² along b, 33.4 along c and 38.4 along a, with a harmonic mean of 28.6."]}, "run_times": {"this_property": ["r²SCAN single point with band energies, 10 runs (20 atoms, 84 k-points): from 14 s (bands at 38 k-points) to 6.1 min (bands at 580 k-points) on 16 vCPUs, summing to 15 min.", "BoltzTraP2, band interpolation and Boltzmann transport, 5 runs (20 atoms): from 4 s (11 bands, 38 irreducible k-points) to 18 s (12 bands, 1,160 irreducible k-points) on 4 vCPUs (AMD EPYC), summing to 36 s.", "Together these used 4.0 vCPU-hours."]}}